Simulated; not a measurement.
{"formula": "Ba3Ga4Al4", "space_group": "Immm", "property": "Bader charges", "method": {"name": "r²SCAN, with Bader's analysis of the density", "program": "our DFT code", "known_error": "In our tests on over 100 crystals, our DFT code's and VASP's mean charges of an element differed by 0.01 e in the median, and by about 0.3 e at most, in perchlorates, where our DFT code's match a calculation with all the electrons."}, "notes": ["Sites are numbered by element in the order of the structure's list, and are given only where an element's atoms differ by 0.05 e or more.", "A Bader charge is not an oxidation state: in a salt it's usually smaller, and in an alloy it also counts how the atoms share the space.", "Our own script averages the atoms' charges, and gives any maximum of the density on a bond between two like atoms of a non-metal or metalloid to those atoms.", "Electrons between the atoms, as in an electride, count as an atom's unless the density has a maximum there."], "caution": "The crystal's structure or ground state is in some doubt; see the notes after the results.", "values": {"mean_charges_e": {"Ba": 1.19, "Ga": -1.42, "Al": 0.53}, "charges_of_unlike_sites_e": {"Ga1": -1.36, "Ga2": -1.49}, "mean_basin_volumes_Å3": {"Ba": 28.1, "Ga": 31.6, "Al": 19.7}}, "structure": {"cell": {"a": 4.484, "b": 4.85, "c": 26.615}, "sites": [["Ba", "2a", 0, 0, 0], ["Ba", "4j", 0.5, 0, 0.15], ["Ga", "4i", 0, 0, 0.4506], ["Ga", "4j", 0.5, 0, 0.3038], ["Al", "4i", 0, 0, 0.2501], ["Al", "4j", 0.5, 0, 0.4037]], "relaxed_in": "r²SCAN", "starting_structure": "a calculated one from the Alexandria database"}, "ground_state": {"method": "r²SCAN", "program": "our DFT code", "energy_above_hull_meV_per_atom": 38, "magnetic_order": "none"}, "notes_on_the_results": {"notes": ["The remaining notes are on the crystal's structure and ground state.", "No moments are counted, by the atomic spheres and the net moment, but the run that gives the ground state's energy is spin-polarised, which the real crystal may not be. Its spin density's absolute value adds up to 0.07 μB per atom. Other results here may be for a state without spin."]}, "run_times": {"this_property": ["Our DFT code, r²SCAN single point with Bader charges (11 atoms, 400 k-points, spin-polarised): 35 s on 16 vCPUs (AMD EPYC)."]}}